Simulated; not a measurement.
{"material": "amorphous Si₀.₆Ca₀.₄O₁.₆ on Si₃Ge", "family": "amorphous insulators on silicon, germanium and other cubic channels", "design": {"channel": "Si3Ge", "host": "Si", "guest": "Ca", "share": 0.4, "nitrogen": 0}, "what": "one periodic stack of amorphous Si₀.₆Ca₀.₄O₁.₆ and Si₃Ge(001), with two interfaces", "formula": "Ca20Ge24O96Si94", "method": "A stack is periodic, with two abrupt interfaces on Si₃Ge(001), and has no native oxide, interlayer, hydrogen or fixed charge. The insulator has just enough extra anions to take the electrons of the faces' cut bonds. The channel is an unstrained, ordered cell of eight atoms, and not a random alloy. The insulator was melted and quenched between the faces by the learned potential PET-MAD, with every mass set to 25 u, under restraints that keep the channel whole, its back bonds free of anions, the anions apart and the film unpolarised. Then r²SCAN relaxed it for up to about eight steps at one k-point, with the channel's inner planes held, and lined up the two sides by the potentials at their atoms. The insulator's edges are medians over 6 cells of the glass alone, which PET-MAD quenched and r²SCAN relaxed. They are from PBE0 with 1/ε∞ of exact exchange, in one snapshot of PET-MAD's zero-point and 300 K vibrations. The channel's edges are HSE06's at r²SCAN's lattice, with the valence edge raised as spin–orbit coupling raises r²SCAN's. The code is our DFT code, but for the channel's lattice and spin–orbit shift and the glass's ε∞, which are VASP's.", "check_against_measurements": {"summary": "This method failed its check, against internal photoemission from one group on 12 channels and photoemission from seven groups on silicon. Between channels, a change in the insulator's conduction edge over the channel's valence edge was 0.68 eV off (root mean square), where 0.5 was allowed and predicting no change gives 0.70. A change of insulator was 0.69 eV off for electrons, against 0.64, and 0.87 for holes, against 0.92. Without silica, both were about twice as far off as predicting no change. Against internal photoemission, the conduction edges of insulators other than silica lay 0.5 eV too low on silicon, on average, and 0.5 eV too high on germanium. Barriers for holes were 0.7 eV too high on average, and Al₂O₃'s and HfO₂'s on silicon 0.9 to 2.3 eV too high. Nine of the alloy channels weren't compared, SiGe among them. The channel's gap, which the barrier for electrons subtracts, is unchecked, as are the density, the permittivity and the bonds.", "properties": {}}, "caveats": ["The potential feels no long-range field, and it sets where the ions near the interface end up, and so the interface's dipole. Melting eight pairs again in r²SCAN moved their mean barriers by up to 0.7 eV, and the standard errors leave that out.", "A stack has a gap if r²SCAN gives it over 0.3 eV at its one k-point. The others are averaged in, and the mean is unsound if they are the majority.", "By our own rule, a cell is partly crystallised if its cations' strongest Bragg peak is over half a perfect crystal's. Glassy ones have 0.15 to 0.4 of it, and some lie between.", "The hybrid's gaps of these glasses can miss those of real films by about 2 eV either way. Silica's is 9.9 eV against a measured 8.9 (Afanas'ev and Stesmans, 2000)."], "against_photoemission": "This very pair wasn't compared. In the check's Si₀.₆Hf₀.₄O₂ on Si, the insulator's conduction edge over the channel's valence edge is 0.28 eV above one group's measured value, and the barrier for holes is 1.22 eV above one group's measured value. In the check's SiO₂ on Si, the insulator's conduction edge over the channel's valence edge is 0.11 eV below the median of 3 series of measurements (whose values span 0.2 eV), and the barrier for holes is 1.13 eV above the median of 5 series of measurements (whose values span 0.5 eV). This design may miss by another amount.", "this_stack": {"electron_barrier_ev": 3.655, "hole_barrier_ev": 3.315, "r2scan_gap_at_one_k_point_ev": 0.571}, "mean_of_all_stacks": {"electron_barrier_ev": 2.541, "hole_barrier_ev": 4.429, "percent_with_a_gap": 90.0}, "partly_crystallised": false, "strongest_bragg_peak_of_the_cations": 0.171, "mean_atom_of_the_channel_faces": {"bonds_to_insulator_anions": 1.938, "bonds_to_insulator_cations": 0.0, "bonds_along_the_face": 0.125, "share_with_under_four_bonds": 0.062}, "largest_force_left_ev_angstrom": 0.535, "quench_ps": 13.8, "structure_from_learned_potential": {"lattice_angstrom": [[10.99, 0.0, 0.0], [0.0, 10.99, 0.0], [0.0, 0.0, 33.323]], "sites_fractional": [["Si", 0.0282, 0.0465, 0.417], ["Si", 0.2446, 0.246, 0.4348], ["Si", 0.0637, 0.5468, 0.3943], ["Si", 0.2089, 0.7127, 0.4078], ["Si", 0.5173, 0.0307, 0.412], ["Si", 0.7419, 0.2208, 0.4173], ["Si", 0.4617, 0.4626, 0.4166], ["Si", 0.7704, 0.7421, 0.4142], ["Ge", 0.1425, 0.3583, 0.3721], ["Si", 0.3702, 0.1401, 0.3736], ["Ge", 0.117, 0.8823, 0.3739], ["Si", 0.377, 0.6216, 0.3739], ["Ge", 0.6241, 0.3685, 0.3768], ["Si", 0.8831, 0.1317, 0.3708], ["Ge", 0.6316, 0.8751, 0.3757], ["Si", 0.8851, 0.6277, 0.368], ["Si", 0.001, 0.2541, 0.329], ["Ge", 0.2551, 0.0034, 0.3318], ["Si", 0.004, 0.7568, 0.3285], ["Ge", 0.2536, 0.504, 0.3294], ["Si", 0.4998, 0.2507, 0.3309], ["Ge", 0.7545, 0.0014, 0.3309], ["Si", 0.5029, 0.7505, 0.3327], ["Ge", 0.7483, 0.4971, 0.3316], ["Si", 0.1236, 0.1264, 0.2886], ["Si", 0.3764, 0.3736, 0.2886], ["Si", 0.1236, 0.6264, 0.2886], ["Si", 0.3764, 0.8736, 0.2886], ["Si", 0.6236, 0.1264, 0.2886], ["Si", 0.8764, 0.3736, 0.2886], ["Si", 0.6236, 0.6264, 0.2886], ["Si", 0.8764, 0.8736, 0.2886], ["Si", 0.9986, 0.0014, 0.2483], ["Si", 0.2514, 0.2486, 0.2483], ["Si", 0.9986, 0.5014, 0.2483], ["Si", 0.2514, 0.7486, 0.2483], ["Si", 0.4986, 0.0014, 0.2483], ["Si", 0.7514, 0.2486, 0.2483], ["Si", 0.4986, 0.5014, 0.2483], ["Si", 0.7514, 0.7486, 0.2483], ["Ge", 0.1236, 0.3736, 0.207], ["Si", 0.3764, 0.1264, 0.207], ["Ge", 0.1236, 0.8736, 0.207], ["Si", 0.3764, 0.6264, 0.207], ["Ge", 0.6236, 0.3736, 0.207], ["Si", 0.8764, 0.1264, 0.207], ["Ge", 0.6236, 0.8736, 0.207], ["Si", 0.8764, 0.6264, 0.207], ["Si", 0.9986, 0.2486, 0.1649], ["Ge", 0.2514, 0.0014, 0.1649], ["Si", 0.9986, 0.7486, 0.1649], ["Ge", 0.2514, 0.5014, 0.1649], ["Si", 0.4986, 0.2486, 0.1649], ["Ge", 0.7514, 0.0014, 0.1649], ["Si", 0.4986, 0.7486, 0.1649], ["Ge", 0.7514, 0.5014, 0.1649], ["Si", 0.1236, 0.1264, 0.1237], ["Si", 0.3764, 0.3736, 0.1237], ["Si", 0.1236, 0.6264, 0.1237], ["Si", 0.3764, 0.8736, 0.1237], ["Si", 0.6236, 0.1264, 0.1237], ["Si", 0.8764, 0.3736, 0.1237], ["Si", 0.6236, 0.6264, 0.1237], ["Si", 0.8764, 0.8736, 0.1237], ["Si", 0.9975, 0.9976, 0.0857], ["Si", 0.2551, 0.2484, 0.0833], ["Si", 0.0001, 0.4981, 0.0809], ["Si", 0.2521, 0.7481, 0.0811], ["Si", 0.5031, 0.9917, 0.0834], ["Si", 0.7471, 0.2568, 0.0851], ["Si", 0.4907, 0.5077, 0.0823], ["Si", 0.7569, 0.7442, 0.0816], ["Ge", 0.1327, 0.372, 0.0402], ["Si", 0.3756, 0.1153, 0.0447], ["Ge", 0.1053, 0.8615, 0.0433], ["Si", 0.3789, 0.6315, 0.0352], ["Ge", 0.61, 0.3724, 0.044], ["Si", 0.8789, 0.1327, 0.0493], ["Ge", 0.63, 0.8667, 0.0402], ["Si", 0.876, 0.6192, 0.0371], ["Si", 0.0183, 0.2243, 0.0064], ["Ge", 0.217, 0.0125, 0.0071], ["Si", 0.0162, 0.7216, 0.9948], ["Ge", 0.2378, 0.5112, 0.9907], ["Si", 0.5132, 0.2205, 0.005], ["Ge", 0.74, 0.031, 0.0065], ["Si", 0.5255, 0.7382, 0.9938], ["Ge", 0.7162, 0.5075, 0.9979], ["O", 0.7337, 0.4122, 0.9526], ["O", 0.9285, 0.9264, 0.7269], ["O", 0.5794, 0.9069, 0.6607], ["O", 0.7256, 0.5114, 0.4934], ["O", 0.9473, 0.0976, 0.5735], ["O", 0.5074, 0.3091, 0.5326], ["Ca", 0.2402, 0.5252, 0.8081], ["Ca", 0.6227, 0.8485, 0.5462], ["Si", 0.8834, 0.8591, 0.7691], ["O", 0.7244, 0.609, 0.8802], ["O", 0.3612, 0.7989, 0.7466], ["O", 0.1643, 0.8725, 0.7072], ["O", 0.8381, 0.8918, 0.5237], ["Si", 0.0831, 0.356, 0.503], ["O", 0.9215, 0.4003, 0.9058], ["O", 0.9989, 0.04, 0.9088], ["O", 0.4316, 0.3496, 0.6505], ["Ca", 0.1162, 0.1252, 0.858], ["O", 0.6238, 0.1352, 0.9891], ["Ca", 0.8594, 0.1047, 0.506], ["O", 0.2084, 0.7134, 0.8187], ["O", 0.5793, 0.0136, 0.7348], ["Ca", 0.3584, 0.8706, 0.8235], ["O", 0.4325, 0.8095, 0.5853], ["O", 0.4207, 0.0676, 0.9317], ["Si", 0.4121, 0.2142, 0.924], ["O", 0.9696, 0.5066, 0.7236], ["O", 0.7173, 0.5808, 0.7976], ["Si", 0.6228, 0.6023, 0.4747], ["O", 0.1022, 0.3262, 0.6904], ["Si", 0.296, 0.7516, 0.579], ["O", 0.2761, 0.2642, 0.908], ["O", 0.5919, 0.7873, 0.8136], ["O", 0.8324, 0.9981, 0.9657], ["O", 0.4194, 0.1924, 0.7575], ["O", 0.9058, 0.662, 0.5119], ["Ca", 0.8297, 0.4206, 0.76], ["O", 0.8288, 0.9705, 0.7943], ["Ca", 0.3664, 0.4066, 0.505], ["O", 0.7755, 0.9568, 0.8922], ["Si", 0.9833, 0.3921, 0.8615], ["O", 0.5498, 0.1466, 0.6737], ["Si", 0.8452, 0.3204, 0.937], ["O", 0.1943, 0.1268, 0.5788], ["Ca", 0.5529, 0.7201, 0.6392], ["O", 0.7135, 0.7276, 0.5892], ["Si", 0.7454, 0.4282, 0.6641], ["O", 0.0035, 0.8988, 0.652], ["O", 0.3226, 0.1796, 0.4731], ["Si", 0.4157, 0.6626, 0.7311], ["Si", 0.0674, 0.1866, 0.5687], ["Ca", 0.3372, 0.0148, 0.5999], ["O", 0.4605, 0.9879, 0.4551], ["O", 0.5049, 0.5159, 0.461], ["O", 0.959, 0.0113, 0.4561], ["O", 0.9489, 0.6724, 0.6061], ["O", 0.8052, 0.2479, 0.458], ["Si", 0.5484, 0.184, 0.5509], ["O", 0.126, 0.6279, 0.9851], ["O", 0.6723, 0.3211, 0.6358], ["Ca", 0.9848, 0.8968, 0.5853], ["Ca", 0.4989, 0.2869, 0.8306], ["O", 0.4965, 0.0371, 0.8114], ["O", 0.6606, 0.4079, 0.8471], ["Ca", 0.8427, 0.7594, 0.9011], ["O", 0.3644, 0.4543, 0.8646], ["O", 0.4338, 0.2797, 0.9685], ["Ca", 0.1284, 0.7269, 0.6492], ["O", 0.0604, 0.8291, 0.5015], ["O", 0.1494, 0.1304, 0.4225], ["Si", 0.2934, 0.9155, 0.727], ["Si", 0.9135, 0.8022, 0.4953], ["O", 0.1156, 0.128, 0.9876], ["Si", 0.207, 0.817, 0.4965], ["Ca", 0.7928, 0.1025, 0.7444], ["Si", 0.3749, 0.0502, 0.4898], ["O", 0.1788, 0.4302, 0.5296], ["O", 0.8049, 0.1907, 0.919], ["O", 0.2384, 0.75, 0.4541], ["Ca", 0.0949, 0.5054, 0.5876], ["O", 0.0521, 0.2188, 0.5188], ["O", 0.1983, 0.8537, 0.5955], ["Si", 0.8107, 0.6245, 0.6005], ["O", 0.0126, 0.7507, 0.8671], ["Ca", 0.8287, 0.268, 0.592], ["Si", 0.5366, 0.1072, 0.7711], ["Si", 0.7491, 0.5234, 0.8421], ["Si", 0.2584, 0.412, 0.8953], ["O", 0.3738, 0.9844, 0.6924], ["Si", 0.5244, 0.0077, 0.6884], ["O", 0.5059, 0.1729, 0.5992], ["O", 0.2864, 0.188, 0.8227], ["O", 0.2577, 0.9281, 0.9629], ["O", 0.7347, 0.5578, 0.6387], ["O", 0.9347, 0.2994, 0.9751], ["Si", 0.8566, 0.047, 0.9194], ["O", 0.4591, 0.0679, 0.5306], ["O", 0.69, 0.148, 0.5488], ["O", 0.9351, 0.2397, 0.7412], ["O", 0.8609, 0.7905, 0.449], ["O", 0.8274, 0.5078, 0.5662], ["O", 0.1293, 0.4372, 0.8701], ["Si", 0.5337, 0.2552, 0.6405], ["O", 0.5159, 0.2643, 0.8959], ["O", 0.8969, 0.4866, 0.8348], ["Ca", 0.6733, 0.9634, 0.8358], ["O", 0.6486, 0.1948, 0.7818], ["O", 0.6737, 0.6412, 0.4299], ["Si", 0.3821, 0.9238, 0.9347], ["O", 0.343, 0.8704, 0.8929], ["O", 0.2635, 0.6278, 0.6021], ["O", 0.61, 0.6239, 0.9753], ["O", 0.0739, 0.0914, 0.6976], ["O", 0.9691, 0.7796, 0.9545], ["O", 0.5855, 0.7126, 0.5014], ["O", 0.7023, 0.4236, 0.7085], ["O", 0.9533, 0.431, 0.5021], ["O", 0.3412, 0.5499, 0.7502], ["Si", 0.6542, 0.7068, 0.7795], ["O", 0.1058, 0.526, 0.6569], ["Si", 0.2865, 0.1534, 0.7766], ["Ca", 0.1186, 0.8682, 0.9105], ["O", 0.2668, 0.7321, 0.5304], ["O", 0.5585, 0.6675, 0.7445], ["Si", 0.0664, 0.2197, 0.7221], ["O", 0.1784, 0.2249, 0.754], ["O", 0.7723, 0.7689, 0.757], ["O", 0.9897, 0.2662, 0.8398], ["O", 0.1442, 0.929, 0.8397], ["O", 0.3574, 0.3664, 0.4312], ["O", 0.1473, 0.338, 0.4589], ["Si", 0.8518, 0.5269, 0.5175], ["Ca", 0.3016, 0.4628, 0.6813], ["O", 0.2682, 0.9521, 0.4987], ["O", 0.8909, 0.3933, 0.6564], ["O", 0.4017, 0.6551, 0.6829], ["O", 0.2716, 0.0062, 0.7652], ["Ca", 0.5713, 0.471, 0.9039], ["O", 0.2686, 0.4866, 0.9382], ["O", 0.479, 0.833, 0.959], ["Si", 0.0114, 0.4453, 0.6831], ["Si", 0.0887, 0.7955, 0.8282], ["Si", 0.0379, 0.9495, 0.6946], ["O", 0.6301, 0.1217, 0.4223], ["O", 0.0286, 0.3129, 0.5898], ["O", 0.999, 0.7918, 0.7885]]}, "structure_after_r2scan": {"lattice_angstrom": [[10.99, 0.0, 0.0], [0.0, 10.99, 0.0], [0.0, 0.0, 33.323]], "sites_fractional": [["Si", 0.0435, 0.0579, 0.414], ["Si", 0.2424, 0.2481, 0.4401], ["Si", 0.0467, 0.5591, 0.4029], ["Si", 0.2062, 0.7078, 0.4089], ["Si", 0.5245, 0.0249, 0.4137], ["Si", 0.7409, 0.2202, 0.4162], ["Si", 0.4522, 0.4444, 0.412], ["Si", 0.7614, 0.7447, 0.4163], ["Ge", 0.1017, 0.4007, 0.363], ["Si", 0.3962, 0.1092, 0.3651], ["Ge", 0.1198, 0.8797, 0.3754], ["Si", 0.3725, 0.6159, 0.3753], ["Ge", 0.6239, 0.3641, 0.3764], ["Si", 0.8822, 0.1291, 0.3723], ["Ge", 0.6295, 0.8727, 0.375], ["Si", 0.8754, 0.6291, 0.3703], ["Si", 0.9937, 0.248, 0.3284], ["Ge", 0.2492, 0.9958, 0.33], ["Si", 1.0, 0.7549, 0.3299], ["Ge", 0.2575, 0.5048, 0.3278], ["Si", 0.504, 0.2523, 0.329], ["Ge", 0.7549, 0.001, 0.3306], ["Si", 0.4986, 0.746, 0.333], ["Ge", 0.7468, 0.4966, 0.3316], ["Si", 0.1236, 0.1264, 0.2886], ["Si", 0.3764, 0.3736, 0.2886], ["Si", 0.1236, 0.6264, 0.2886], ["Si", 0.3764, 0.8736, 0.2886], ["Si", 0.6236, 0.1264, 0.2886], ["Si", 0.8764, 0.3736, 0.2886], ["Si", 0.6236, 0.6264, 0.2886], ["Si", 0.8764, 0.8736, 0.2886], ["Si", 0.9986, 0.0014, 0.2483], ["Si", 0.2514, 0.2486, 0.2483], ["Si", 0.9986, 0.5014, 0.2483], ["Si", 0.2514, 0.7486, 0.2483], ["Si", 0.4986, 0.0014, 0.2483], ["Si", 0.7514, 0.2486, 0.2483], ["Si", 0.4986, 0.5014, 0.2483], ["Si", 0.7514, 0.7486, 0.2483], ["Ge", 0.1236, 0.3736, 0.207], ["Si", 0.3764, 0.1264, 0.207], ["Ge", 0.1236, 0.8736, 0.207], ["Si", 0.3764, 0.6264, 0.207], ["Ge", 0.6236, 0.3736, 0.207], ["Si", 0.8764, 0.1264, 0.207], ["Ge", 0.6236, 0.8736, 0.207], ["Si", 0.8764, 0.6264, 0.207], ["Si", 0.9986, 0.2486, 0.1649], ["Ge", 0.2514, 0.0014, 0.1649], ["Si", 0.9986, 0.7486, 0.1649], ["Ge", 0.2514, 0.5014, 0.1649], ["Si", 0.4986, 0.2486, 0.1649], ["Ge", 0.7514, 0.0014, 0.1649], ["Si", 0.4986, 0.7486, 0.1649], ["Ge", 0.7514, 0.5014, 0.1649], ["Si", 0.1236, 0.1264, 0.1237], ["Si", 0.3764, 0.3736, 0.1237], ["Si", 0.1236, 0.6264, 0.1237], ["Si", 0.3764, 0.8736, 0.1237], ["Si", 0.6236, 0.1264, 0.1237], ["Si", 0.8764, 0.3736, 0.1237], ["Si", 0.6236, 0.6264, 0.1237], ["Si", 0.8764, 0.8736, 0.1237], ["Si", 0.9965, 0.9979, 0.0858], ["Si", 0.2544, 0.2501, 0.0832], ["Si", 0.9982, 0.4996, 0.0816], ["Si", 0.2472, 0.7507, 0.0809], ["Si", 0.4993, 0.9954, 0.0828], ["Si", 0.7451, 0.2583, 0.0851], ["Si", 0.4892, 0.5075, 0.0822], ["Si", 0.7536, 0.7462, 0.082], ["Ge", 0.13, 0.3747, 0.0412], ["Si", 0.3721, 0.1185, 0.0425], ["Ge", 0.097, 0.8598, 0.042], ["Si", 0.3725, 0.6314, 0.0359], ["Ge", 0.6061, 0.3715, 0.0431], ["Si", 0.8759, 0.1321, 0.0501], ["Ge", 0.6248, 0.8672, 0.0406], ["Si", 0.8714, 0.6193, 0.0382], ["Si", 0.0162, 0.2259, 0.0084], ["Ge", 0.2111, 0.0116, 0.0072], ["Si", 0.001, 0.7196, 0.9929], ["Ge", 0.2274, 0.5175, 0.992], ["Si", 0.5124, 0.221, 0.0023], ["Ge", 0.7376, 0.0293, 0.0082], ["Si", 0.5176, 0.7373, 0.9953], ["Ge", 0.7121, 0.5114, 0.9995], ["O", 0.7329, 0.4133, 0.9549], ["O", 0.9014, 0.9364, 0.7226], ["O", 0.5263, 0.9451, 0.6482], ["O", 0.7281, 0.4926, 0.4888], ["O", 0.9374, 0.1112, 0.569], ["O", 0.4849, 0.3171, 0.5274], ["Ca", 0.2385, 0.5315, 0.8107], ["Ca", 0.6129, 0.8182, 0.5408], ["Si", 0.8655, 0.877, 0.7669], ["O", 0.7181, 0.5811, 0.8836], ["O", 0.3319, 0.8004, 0.7461], ["O", 0.1379, 0.8799, 0.7055], ["O", 0.8319, 0.895, 0.5213], ["Si", 0.0935, 0.3634, 0.5044], ["O", 0.9219, 0.4021, 0.9075], ["O", 0.9916, 0.0381, 0.9115], ["O", 0.4436, 0.3912, 0.636], ["Ca", 0.1163, 0.1218, 0.8648], ["O", 0.6219, 0.1312, 0.9895], ["Ca", 0.86, 0.1115, 0.5024], ["O", 0.1801, 0.7137, 0.8185], ["O", 0.5714, 0.0342, 0.7248], ["Ca", 0.3223, 0.8736, 0.8251], ["O", 0.4309, 0.8073, 0.5817], ["O", 0.4102, 0.0582, 0.932], ["Si", 0.4103, 0.2017, 0.9203], ["O", 0.9689, 0.5348, 0.7159], ["O", 0.7204, 0.5844, 0.8007], ["Si", 0.6109, 0.5747, 0.4758], ["O", 0.0975, 0.3354, 0.6927], ["Si", 0.2967, 0.7429, 0.5809], ["O", 0.2734, 0.2593, 0.9081], ["O", 0.6576, 0.797, 0.8317], ["O", 0.828, 0.9968, 0.967], ["O", 0.401, 0.178, 0.7581], ["O", 0.8867, 0.6621, 0.5083], ["Ca", 0.8408, 0.4586, 0.7576], ["O", 0.8126, 0.991, 0.7907], ["Ca", 0.3871, 0.4839, 0.524], ["O", 0.763, 0.9725, 0.8929], ["Si", 0.9812, 0.3851, 0.8632], ["O", 0.4883, 0.176, 0.6698], ["Si", 0.8466, 0.3251, 0.9398], ["O", 0.1751, 0.0997, 0.5816], ["Ca", 0.5517, 0.7436, 0.6391], ["O", 0.7055, 0.7264, 0.5895], ["Si", 0.7452, 0.4254, 0.6639], ["O", 0.9855, 0.9199, 0.6488], ["O", 0.3114, 0.1637, 0.473], ["Si", 0.4158, 0.6744, 0.7385], ["Si", 0.0669, 0.1881, 0.5686], ["Ca", 0.3502, 0.0105, 0.5972], ["O", 0.4587, 0.9793, 0.4552], ["O", 0.4992, 0.4901, 0.4569], ["O", 0.997, 0.0327, 0.4576], ["O", 0.9406, 0.6652, 0.6055], ["O", 0.8095, 0.2532, 0.4559], ["Si", 0.5436, 0.199, 0.5459], ["O", 0.1181, 0.634, 0.9825], ["O", 0.6732, 0.3137, 0.6375], ["Ca", 0.0054, 0.9233, 0.5817], ["Ca", 0.4831, 0.2946, 0.825], ["O", 0.4803, 0.9824, 0.7993], ["O", 0.6536, 0.3956, 0.8429], ["Ca", 0.7982, 0.7665, 0.8926], ["O", 0.3616, 0.4504, 0.8665], ["O", 0.4507, 0.2787, 0.9615], ["Ca", 0.0856, 0.7331, 0.6509], ["O", 0.0566, 0.8234, 0.5031], ["O", 0.1639, 0.1565, 0.4108], ["Si", 0.2655, 0.9181, 0.7277], ["Si", 0.9086, 0.8032, 0.4943], ["O", 0.1119, 0.1301, 0.9885], ["Si", 0.2037, 0.8079, 0.498], ["Ca", 0.7764, 0.132, 0.7454], ["Si", 0.3739, 0.0418, 0.4902], ["O", 0.1888, 0.4427, 0.5293], ["O", 0.8025, 0.1962, 0.9226], ["O", 0.2368, 0.7425, 0.4559], ["Ca", 0.0951, 0.5091, 0.5858], ["O", 0.0712, 0.225, 0.5197], ["O", 0.1971, 0.8366, 0.6], ["Si", 0.8019, 0.6208, 0.5995], ["O", 0.9785, 0.7552, 0.8638], ["Ca", 0.8254, 0.2757, 0.5891], ["Si", 0.516, 0.0856, 0.7682], ["Si", 0.7455, 0.509, 0.843], ["Si", 0.2543, 0.408, 0.8969], ["O", 0.348, 0.9941, 0.6961], ["Si", 0.4884, 0.0339, 0.6834], ["O", 0.5057, 0.1865, 0.5945], ["O", 0.2815, 0.1722, 0.8247], ["O", 0.242, 0.9248, 0.9622], ["O", 0.7306, 0.5536, 0.638], ["O", 0.9369, 0.3067, 0.9774], ["Si", 0.8495, 0.0511, 0.9215], ["O", 0.4606, 0.0713, 0.5293], ["O", 0.6877, 0.1778, 0.5432], ["O", 0.9256, 0.2654, 0.7438], ["O", 0.8607, 0.8051, 0.4472], ["O", 0.8141, 0.5085, 0.5639], ["O", 0.1271, 0.4336, 0.8705], ["Si", 0.524, 0.2735, 0.6346], ["O", 0.5081, 0.2354, 0.8873], ["O", 0.8931, 0.4736, 0.8347], ["Ca", 0.6645, 0.0028, 0.837], ["O", 0.62, 0.1701, 0.788], ["O", 0.6582, 0.6669, 0.4406], ["Si", 0.367, 0.915, 0.935], ["O", 0.3284, 0.8605, 0.8932], ["O", 0.2876, 0.613, 0.6029], ["O", 0.6061, 0.6262, 0.9773], ["O", 0.0521, 0.1045, 0.7002], ["O", 0.944, 0.7694, 0.9526], ["O", 0.5494, 0.6441, 0.5124], ["O", 0.706, 0.4234, 0.709], ["O", 0.9606, 0.4342, 0.5055], ["O", 0.34, 0.5571, 0.7529], ["Si", 0.6623, 0.7208, 0.7911], ["O", 0.11, 0.5276, 0.6527], ["Si", 0.2671, 0.1471, 0.7781], ["Ca", 0.0922, 0.856, 0.9116], ["O", 0.2568, 0.7188, 0.5328], ["O", 0.5333, 0.6996, 0.7678], ["Si", 0.055, 0.2335, 0.7248], ["O", 0.1639, 0.2314, 0.7579], ["O", 0.7597, 0.7761, 0.7583], ["O", 0.9872, 0.2549, 0.8448], ["O", 0.1253, 0.9281, 0.8424], ["O", 0.3482, 0.3348, 0.4186], ["O", 0.1486, 0.345, 0.4593], ["Si", 0.8471, 0.5227, 0.5156], ["Ca", 0.3199, 0.5045, 0.6687], ["O", 0.2739, 0.9388, 0.5027], ["O", 0.8912, 0.3941, 0.6549], ["O", 0.4414, 0.667, 0.6906], ["O", 0.2349, 0.0046, 0.7661], ["Ca", 0.573, 0.4404, 0.9046], ["O", 0.26, 0.4792, 0.9402], ["O", 0.4649, 0.8273, 0.9599], ["Si", 0.0132, 0.4522, 0.6797], ["Si", 0.063, 0.8008, 0.8274], ["Si", 0.0161, 0.9642, 0.6929], ["O", 0.6317, 0.1185, 0.4262], ["O", 0.0344, 0.3154, 0.5901], ["O", 0.9853, 0.8146, 0.7854]]}, "definitions": "The barrier for holes is the channel's valence edge less the insulator's, and that for electrons is the insulator's conduction edge less the channel's. By our own rule, the glass's valence edge passes over one filled level for every 20 anions, which in oxides usually puts it 0.2 to 0.7 eV under the highest, and with nitrogen can put it further. Its conduction edge passes over up to as many empty levels that are spread over fewer than ten atoms.", "run_times": ["r²SCAN and HSE06 on the channel's crystal in our DFT code (8 atoms): 120 s on 16 vCPUs (Intel Xeon).", "melt, quench and vibrations of the glass with PET-MAD, 6 runs (117 atoms): 1,856 to 2,880 s each on 4 vCPUs (AMD EPYC).", "r²SCAN relaxation of the glass in our DFT code, 6 runs (117 atoms): 149 to 402 s each on 16 vCPUs (AMD EPYC).", "levels of the glass in our DFT code, once with HSE06 and twice with dielectric-dependent PBE0, 6 runs (117 atoms): 276 to 575 s each on 16 vCPUs (AMD EPYC).", "melt and quench of the insulator on the channel with PET-MAD, 10 runs (234 atoms): 1,043 to 1,129 s each on 16 vCPUs (AMD EPYC).", "r²SCAN relaxation of the stack in our DFT code, 10 runs (234 atoms): 159 to 394 s each on 16 vCPUs (AMD EPYC, Intel Xeon)."]}